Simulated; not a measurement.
{"film": "amorphous In–Ga–Zn oxide (In:Ga:Zn = 3:1:1)", "defect": "an oxygen vacancy", "method": "Plane-wave PAW DFT in VASP 6.6.1, with the potentials In_d, Ga_d_GW, Zn, O and H, at 450 eV, in a periodic amorphous cell of about 72 metal atoms, made self-consistent at the one k-point (¼, ¼, ¼). Each run begins with a rough one in PBEsol, which in a charged cell gives a BRMIX warning, as it starts from neutral atoms. Every run is a single point at a structure that r²SCAN relaxed in our DFT code, in a cell that a learned potential had quenched. A defect's structure is a minimum from a search about one site. It needn't be the lowest there, nor its charge the stable one. The cell has one defect for about 100 O, and a uniform background cancels any charge. Its O are matched to the perfect film's by the least movement, which also names any vacant site, and a distance from the defect is from the nearest of that site and its H. r²SCAN and LAK are meta-GGAs, and HSE06 is a screened hybrid. A quadrupole coupling, as NMR sees it, is C_Q = eQV_zz/h, where V_zz is the largest principal value in size of the electric field gradient at the nucleus, with the atoms at rest and no spin. η is that tensor's asymmetry, from 0 to 1, and near 1 the sign of C_Q means little. Q is 2.85783 for ²H, −25.58 for ¹⁷O, 772 for ¹¹⁵In, 107 for ⁷¹Ga and 122 for ⁶⁷Zn, in mb (Pyykkö, Mol. Phys. 116, 1328, 2018), the last good to 8%. The cores are frozen, so their polarisation is left out. The atoms described are any H, any hydroxyl's O, the nearest metal to any H on metal and, where electrons are trapped, the nearby metal or pair of metals whose spheres gain most s electrons in r²SCAN. Beside an H, those must also match the metals that hold the electrons in our DFT code. If that leaves no O or no metal, the most changed one is added, which is that within 4 Å whose 1s level the defect moves most, up or down. In, Ga and Zn count as bonded to O within 2.65, 2.35 and 2.5 Å, and to H within 2.45, 2.2 and 2.25, and H to O within 1.3.", "film's_making": "The film is modelled by 8 cubic, periodic and stoichiometric cells of 168 atoms, with no surface and no hydrogen of their own. A learned potential cooled each from a melt, at 10 K/ps from 1,900 to 700 K, at no pressure. r²SCAN relaxed the cells to zero pressure, though a cube keeps a shear stress of about 1 GPa, and aged them: it put a vacancy (neutral, and +2) or a proton at each O, or a hydride beside each metal atom, relaxed, undid that and relaxed again, and kept any form that was over 0.04 eV lower with no O–O or metal–metal bond. A wider search can still find lower ones. A sputtered or ALD film isn't made so, and its structure may differ.", "known_errors": "Against PySCF's r²SCAN with all electrons in 11 small molecules, the gradients at In, Ga and Zn were on average 10 to 12% too small with the usual potentials, and 2 to 4% with semicore ones, which free the next s and p shells. With either they were about 4% too small at O, and 3% too large at H. In four cells of amorphous InGaZnO₄, semicore potentials raised In's by 10%, Ga's by 9% and Zn's by 4%. No value here is corrected for that. In five defects' cells with the usual potentials, a cutoff of 600 eV or four k-points moved an element's in r²SCAN by under 1% on average. No larger cell was tried, and no second code has repeated a film.", "lab_check": "Against seven measured couplings of Zn, Ga and O in crystalline oxides and hydroxides, r²SCAN's median miss was 20%, which misses our bar of 15%, LAK's 20% and HSE06's 18%. r²SCAN's were 20 to 26% too small at three Ga, 43% at the one Zn, and up to 17% too large at three O. With semicore potentials, which we tried afterwards, its median miss was 18%. We found none at In or H, or in a film.", "series": "Quadrupole couplings: oxygen vacancies in amorphous In–Ga–Zn oxide (In:Ga:Zn = 3:1:1)", "cell": {"name": "cell 1, site 95", "atoms_with_no_defect": "In42 Ga14 Zn14 O98", "side_Å": 13.01, "film's_density_g/cm³": 6.27}, "charge": "0", "metals_about_the_vacant_site_in_the_perfect_film": "In2Zn", "atoms_within_4_Å_of_the_defect_or_described_below,_by_their_numbers_in_this_cell,_xyz_in_Å": "the vacant site: 0.00 0.00 0.00; In 18: -0.45 0.75 1.44; Zn 69: -0.41 0.77 -1.62; In 3: -0.86 -1.70 -0.19; O 89: -1.57 1.52 -0.14; O 127: 1.30 2.18 0.77; O 114: 1.24 -0.16 -2.36; O 80: 1.34 -2.33 0.03; O 132: -1.52 -0.56 -2.54; O 108: 1.02 -0.04 2.86; O 143: -3.08 -1.17 0.10; In 11: 2.19 -1.56 1.94; O 124: -1.84 -0.55 2.74; Zn 58: 3.06 1.23 0.58; O 142: -0.24 2.70 -2.01; Zn 64: -3.34 0.68 -0.37; In 13: 2.72 -1.44 -1.55; O 116: 3.48 -0.68 0.31; Zn 67: 1.51 3.20 -1.04; O 82: -0.94 2.41 2.64; Zn 60: 0.09 -1.33 -3.46; O 164: -1.56 -3.13 1.42; O 92: 2.92 1.87 -1.51; O 115: -1.21 -3.53 -1.13; Ga 42: -1.97 3.13 -1.31", "about_this_form": ["In r²SCAN this form's highest filled level lies over the conduction edge or within 0.3 eV of it, so in a larger cell the band may take its electrons.", "The film doesn't go back once this defect is undone, so its changes include a lasting rearrangement."], "nuclei": [{"nucleus": "¹⁷O of atom 142", "is": "the most changed O within 4 Å", "neighbours_(and_how_many_O_each_metal_has)": "Ga at 1.91 Å (5 O), Zn at 1.98 Å (4 O), Zn at 2.06 Å (5 O), In at 2.08 Å (6 O)", "from_the_defect_Å": 3.38, "in_the_perfect_film": "Ga at 1.90 Å (5 O), Zn at 1.91 Å (4 O), Zn at 2.12 Å (5 O), In at 2.16 Å (6 O)", "moved_from_there_Å": 0.18, "in_the_perfect_film_in_r²SCAN": {"C_Q_MHz": 1.49, "η": 0.79}, "C_Q_MHz": {"r²SCAN": 1.0, "LAK": 0.9, "HSE06": 1.17}, "η": {"r²SCAN": 0.39, "LAK": 0.46, "HSE06": 0.24}}, {"nucleus": "¹¹⁵In of atom 3", "is": "a metal with a share of the trapped electrons", "neighbours": "O at 2.08, 2.26, 2.30 and 2.30 Å; nearest metal Zn at 2.89 Å", "from_the_defect_Å": 1.92, "in_the_perfect_film": "O at 2.02, 2.05, 2.23, 2.24, 2.32 and 2.47 Å; nearest metal Ga at 2.95 Å", "moved_from_there_Å": 0.18, "s_electrons_gained_in_r²SCAN": 0.13, "in_the_perfect_film_in_r²SCAN": {"C_Q_MHz": -409, "η": 0.37}, "C_Q_MHz": {"r²SCAN": -354, "LAK": -370, "HSE06": -385}, "η": {"r²SCAN": 0.53, "LAK": 0.51, "HSE06": 0.53}}], "other_atoms_within_4_Å": {"columns": "the atom (and its neighbours), its distance from the defect in Å, C_Q in MHz in the perfect film in r²SCAN, the same here in r²SCAN, LAK and HSE06, and η here in r²SCAN", "rows": ["In 18 (5 O, was 6 O) 1.69 -302 236 242 254 0.25", "Zn 69 (4 O) 1.84 -15.4 24.1 24.2 24.1 0.50", "O 89 (InGaZn2, was In2GaZn) 2.19 1.09 2.21 2.04 2.13 0.69", "O 127 (In2Zn2) 2.65 -3.11 -2.80 -2.70 -2.99 0.69", "O 114 (In2Zn2) 2.67 3.03 -2.53 -2.36 -2.66 0.78", "O 80 (In4) 2.69 1.25 2.39 2.29 2.44 0.39", "O 132 (GaZn2, was InGaZn2) 3.01 -3.46 -3.81 -3.57 -3.99 0.38", "O 108 (In3Zn) 3.04 -2.05 -1.91 -1.83 -2.12 0.64", "O 143 (In2GaZn) 3.29 -1.92 -2.48 -2.37 -2.58 0.61", "In 11 (5 O) 3.31 -107 87 86 93 0.79", "O 124 (In3Ga) 3.35 -1.09 -0.80 -0.72 -0.95 0.93", "Zn 58 (5 O) 3.35 -21.3 -13.4 -13.8 -13.9 0.46", "Zn 64 (4 O) 3.43 -21.5 31.7 32.3 32.1 0.53", "In 13 (6 O, was 5 O) 3.44 -234 189 186 -198 0.98", "O 116 (In2Zn2, was In2Zn) 3.56 -2.63 2.72 2.61 2.79 0.76", "Zn 67 (5 O) 3.69 18.2 12.5 12.8 12.6 0.84", "O 82 (In3) 3.70 -3.02 -4.29 -3.99 -4.56 0.84", "Zn 60 (5 O, was 4 O) 3.71 -14.6 -15.8 -16.1 -16.4 0.67", "O 164 (InGa2Zn) 3.78 -2.17 -2.62 -2.51 -2.69 0.51", "O 92 (InZn3) 3.78 2.83 2.49 2.30 2.61 0.97", "O 115 (InGa2) 3.90 3.32 3.38 3.12 3.53 0.18", "Ga 42 (5 O) 3.92 24.3 15.7 15.9 15.9 0.69"]}, "run_times": ["r²SCAN ground state, with core levels and field gradients, in VASP, 2 runs (167 to 168 atoms): 467 to 529 s each on 16 vCPUs (Intel Xeon).", "LAK ground state, with core levels and field gradients, in VASP (167 atoms): 725 s on 16 vCPUs (Intel Xeon).", "HSE06 ground state, with core levels and field gradients, in VASP (167 atoms): 3,418 s on 16 vCPUs (AMD EPYC)."]}